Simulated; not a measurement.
{"material": "amorphous SiO₂/largely crystalline HfO₂ with an oxide layer of 75% Pr and 25% Zr", "family": "dipole layers between amorphous silica and largely crystalline hafnia", "design": {"dopant": "Zr", "codopant": "Pr", "share": 75}, "added_cations_1e14_per_cm2": {"Pr": 5.44, "Zr": 1.81}, "method": "Learned potentials made this structure. NEP89 quenched the two films, and PET-MAD relaxed them, and then, with every mass set to 25 u, melted the middle of the stack at 5000 K, held it at 3200 K for 4.5 ps, cooled it to 1400 K in 9 ps and then to 100 K, and relaxed it. r²SCAN in our DFT code at 500 eV (PAW, Γ point, dipole correction) then relaxed it for up to 12 steps, towards 0.12 eV/Å. Atoms tagged 0 stayed where the potentials put them, and those tagged 2 moved as one body. The undoped stacks' and crystalline oxides' values were calculated beforehand in our DFT code, with the same PAW files. A threshold shift is the vacuum step of a blank, which is the same stack with a layer of HfO₂, less this stack's. The learned potential is poor for open 4f shells, so it melted La in place of Pr, and only the DFT relaxation tells the two apart. There Pr is trivalent, with its 4f electrons held in the core, so their levels are left out of the gap.", "check_against_measurements": "This method missed its check: for six elements, differences between mean shifts were 0.32 V off, where 0.25 was allowed and predicting no change gives 0.44. That supports a large change's direction, and not its size. The other quantities are unchecked. No measured shift was compared for Pr. No measured shift was compared for Zr.", "limits": "There is no silicon channel, gate metal or fixed charge, and the layer was put at the interface by hand. The potentials have no explicit long-range electrostatics. PET-MAD's energies favour large dipoles more than r²SCAN's do, so it probably exaggerates differences between layers. The slab's free faces can set its gap. The melt's height is fixed by an assumed volume for each oxide, which the added thickness mostly repeats.", "note": "This is one small glass. Its step scatters from glass to glass by 0.6 to 1.2 V, depending on the layer, so only the mean of many is a prediction. A state's shares are as our DFT code divides it among the atoms, and another division would give other shares.", "caution": "Some of these results are doubtful; see the notes after them.", "zero_of_the_shifts": "The blank only adds HfO₂ to HfO₂, which should shift nothing, yet its vacuum step lies 0.26 ± 0.05 V from that of the stack with no layer, for an unknown cause. So the zero of these shifts is unsure by about that much, and those from the blank were mostly more negative than the measured ones.", "threshold_shift_of_all_cells_V": {"mean": -0.411, "standard_error": 0.062, "cells": 128, "mean_from_the_stack_with_no_layer": -0.146}, "r2SCAN": {"vacuum_step_hafnia_less_silica_eV": -0.619, "slab_gap_eV": 3.474, "highest_filled_state_shares": {"O": 0.95, "Si": 0.0, "Hf": 0.04, "Pr": 0.01, "Zr": 0.0}, "lowest_empty_state_shares": {"O": 0.3, "Si": 0.03, "Hf": 0.01, "Pr": 0.01, "Zr": 0.65}, "threshold_shift_V": -1.007, "largest_force_left_eV_per_angstrom": 0.102, "dopants": {"Pr": {"effective_coordination_number": 5.23, "oxygen_bond_angstrom": 2.408, "share_of_its_oxygens_on_Si": 0.48, "share_of_its_oxygens_on_Hf": 0.71}, "Zr": {"effective_coordination_number": 5.14, "oxygen_bond_angstrom": 2.097, "share_of_its_oxygens_on_Si": 0.67, "share_of_its_oxygens_on_Hf": 0.44}}, "Si_O_Si_bridges": 38, "oxygens_on_one_Si": 20, "O_O_bonds": 0}, "structure_from_the_learned_potentials": {"cell_angstrom": [10.5, 10.5, 30.0], "elements": "O Si O O O O O O O O O O O Si Si Si O O Si Si O O O O Si Si O Si Si O Si O Si O O O O Si O Si Si O O O Si O O O O O Si O O O O O O O Si O Si O Si O O Si Si Si Si O O O O Hf O O O Hf O O O Hf O O Hf O O Hf Hf O O Hf O O O O Hf O O O O Hf Hf O Hf O Hf Hf O Hf O O O Hf O O Hf O O Hf O O O Hf Hf O Hf O O O O Hf Hf O O Hf O O O O O Hf O O Pr Zr O Pr O O Pr Pr O O O O Pr O Pr Zr O O O O O", "tags": "100110001110111100110010000011100110110001111101011010011110000111001100121121222111221122211111122121222221211212221121221121112212211221112221111111111111111111111", "positions_angstrom": [[2.656, 0.702, 14.826], [8.002, 7.991, 6.374], [7.133, 3.147, 7.745], [8.002, 6.476, 9.751], [0.496, 4.342, 9.862], [8.863, 3.274, 5.838], [6.727, 7.056, 5.988], [1.797, 2.548, 8.824], [10.099, 9.258, 12.943], [8.956, 7.214, 18.918], [1.062, 6.373, 11.049], [3.029, 1.208, 6.91], [7.591, 9.705, 12.042], [7.648, 2.846, 11.397], [2.429, 5.715, 17.417], [3.128, 4.3, 12.663], [7.755, 9.486, 5.713], [6.931, 1.698, 5.488], [3.118, 2.262, 14.772], [5.99, 9.881, 12.278], [6.109, 5.636, 8.12], [7.339, 0.576, 7.849], [7.091, 3.639, 16.889], [2.779, 5.827, 8.726], [5.842, 5.8, 6.533], [6.678, 1.872, 8.616], [9.803, 2.257, 8.293], [6.895, 0.259, 6.29], [4.588, 9.016, 9.845], [2.156, 5.266, 13.498], [5.218, 6.742, 16.988], [10.271, 7.116, 8.506], [10.006, 3.238, 6.975], [5.16, 8.586, 12.91], [8.481, 4.188, 11.068], [5.298, 10.439, 6.292], [5.908, 5.565, 10.877], [6.039, 4.882, 12.346], [10.113, 4.796, 7.421], [2.876, 5.554, 7.126], [8.895, 7.682, 9.164], [7.229, 1.983, 10.116], [7.102, 5.27, 13.478], [5.745, 0.539, 13.38], [8.902, 8.79, 11.949], [4.562, 2.274, 15.524], [8.03, 8.326, 7.959], [0.476, 1.313, 13.442], [1.516, 6.285, 6.541], [5.35, 10.114, 10.788], [10.219, 2.244, 12.417], [4.183, 9.732, 8.458], [8.57, 2.056, 12.507], [0.881, 2.665, 6.326], [4.234, 6.1, 6.403], [9.323, 8.677, 10.363], [2.892, 4.512, 11.05], [3.297, 8.401, 10.539], [1.844, 5.314, 10.057], [3.01, 3.944, 6.933], [10.464, 6.344, 7.082], [6.355, 4.455, 5.718], [4.367, 0.51, 7.496], [2.5, 8.754, 14.093], [0.08, 1.911, 10.849], [6.37, 6.368, 9.55], [2.219, 2.569, 7.244], [7.271, 3.165, 6.132], [0.349, 2.729, 9.499], [5.668, 7.808, 9.546], [9.401, 7.14, 6.076], [5.075, 1.674, 8.398], [9.719, 3.595, 15.588], [9.123, 10.07, 24.084], [7.259, 7.225, 20.897], [0.472, 7.225, 20.8], [5.623, 8.607, 22.69], [9.209, 5.929, 20.449], [2.123, 0.83, 22.504], [2.124, 3.355, 22.692], [7.374, 0.864, 24.459], [3.877, 8.322, 19.06], [3.866, 1.502, 20.613], [5.716, 6.885, 18.608], [7.372, 7.488, 22.98], [3.872, 6.114, 24.451], [7.567, 4.776, 20.119], [7.195, 3.236, 18.773], [2.124, 10.072, 24.085], [3.874, 8.922, 24.511], [9.121, 0.824, 22.5], [5.782, 0.739, 20.365], [5.91, 1.633, 18.603], [0.002, 10.347, 19.465], [0.173, 10.017, 16.025], [0.383, 1.941, 20.927], [8.563, 9.632, 15.906], [3.874, 0.864, 24.455], [2.124, 8.605, 22.693], [8.167, 9.469, 17.78], [5.624, 6.081, 22.498], [1.964, 5.633, 20.391], [3.873, 2.239, 22.984], [9.123, 3.35, 22.695], [5.623, 4.824, 24.08], [7.37, 3.674, 24.51], [3.872, 7.49, 22.982], [0.998, 10.039, 14.209], [7.372, 8.922, 24.507], [7.295, 8.452, 19.285], [4.006, 7.303, 20.752], [0.375, 3.671, 24.51], [2.296, 6.94, 18.544], [5.624, 10.073, 24.084], [9.125, 8.601, 22.692], [0.371, 6.112, 24.46], [9.15, 1.015, 20.352], [3.717, 4.777, 20.792], [9.127, 6.074, 22.499], [1.922, 0.85, 20.152], [2.118, 6.078, 22.501], [3.874, 3.674, 24.51], [0.232, 4.7, 20.277], [0.631, 4.702, 14.829], [0.373, 7.485, 22.985], [1.977, 1.672, 18.384], [5.503, 5.614, 20.406], [1.33, 5.938, 16.287], [0.374, 8.921, 24.511], [7.373, 6.115, 24.451], [7.661, 10.049, 20.425], [2.123, 4.822, 24.083], [7.372, 2.237, 22.985], [2.212, 4.496, 18.429], [7.155, 8.834, 14.759], [0.374, 2.236, 22.984], [5.623, 3.356, 22.689], [5.393, 4.2, 19.006], [7.306, 2.082, 20.835], [2.439, 9.54, 19.383], [5.626, 0.83, 22.503], [9.123, 4.822, 24.084], [0.371, 0.862, 24.455], [8.406, 1.093, 15.696], [10.472, 1.958, 16.941], [9.745, 5.549, 11.888], [9.234, 7.666, 15.834], [4.654, 9.771, 14.945], [8.997, 2.207, 18.737], [6.271, 3.266, 12.166], [0.267, 8.448, 18.291], [7.146, 2.772, 14.907], [3.188, 2.793, 13.208], [4.418, 8.192, 16.95], [8.492, 7.266, 12.378], [9.826, 5.902, 13.872], [3.144, 7.376, 12.453], [6.377, 6.505, 15.947], [3.93, 2.871, 17.89], [7.919, 6.942, 14.588], [0.11, 3.79, 12.739], [3.994, 5.631, 16.884], [4.547, 5.083, 12.957], [5.437, 9.487, 19.381], [2.014, 3.166, 15.576]]}, "structure_after_r2SCAN": {"cell_angstrom": [10.5, 10.5, 30.0], "elements": "O Si O O O O O O O O O O O Si Si Si O O Si Si O O O O Si Si O Si Si O Si O Si O O O O Si O Si Si O O O Si O O O O O Si O O O O O O O Si O Si O Si O O Si Si Si Si O O O O Hf O O O Hf O O O Hf O O Hf O O Hf Hf O O Hf O O O O Hf O O O O Hf Hf O Hf O Hf Hf O Hf O O O Hf O O Hf O O Hf O O O Hf Hf O Hf O O O O Hf Hf O O Hf O O O O O Hf O O Pr Zr O Pr O O Pr Pr O O O O Pr O Pr Zr O O O O O", "tags": "100110001110111100110010000011100110110001111101011010011110000111001100121121222111221122211111122121222221211212221121221121112212211221112221111111111111111111111", "positions_angstrom": [[2.632, 0.588, 14.67], [8.002, 7.991, 6.374], [7.133, 3.147, 7.745], [8.011, 6.459, 9.732], [0.483, 4.324, 9.865], [8.863, 3.274, 5.838], [6.727, 7.056, 5.988], [1.797, 2.548, 8.824], [9.986, 9.188, 12.96], [8.727, 6.967, 18.681], [1.07, 6.353, 11.035], [3.029, 1.208, 6.91], [7.515, 9.655, 11.984], [7.629, 2.807, 11.352], [2.28, 5.519, 17.196], [3.122, 4.238, 12.599], [7.755, 9.486, 5.713], [6.931, 1.698, 5.488], [3.068, 2.155, 14.649], [5.929, 9.855, 12.27], [6.109, 5.636, 8.12], [7.339, 0.576, 7.849], [7.047, 3.495, 16.707], [2.779, 5.827, 8.726], [5.842, 5.8, 6.533], [6.678, 1.872, 8.616], [9.803, 2.257, 8.293], [6.895, 0.259, 6.29], [4.557, 8.993, 9.843], [2.141, 5.188, 13.424], [5.068, 6.53, 16.776], [10.271, 7.116, 8.506], [10.006, 3.238, 6.975], [5.079, 8.554, 12.862], [8.446, 4.136, 10.987], [5.298, 10.439, 6.292], [5.897, 5.552, 10.846], [6.021, 4.816, 12.285], [10.113, 4.796, 7.421], [2.876, 5.554, 7.126], [8.895, 7.682, 9.164], [7.245, 1.901, 10.099], [7.117, 5.115, 13.404], [5.741, 0.493, 13.401], [8.812, 8.724, 11.941], [4.483, 2.159, 15.449], [8.03, 8.326, 7.959], [0.416, 1.235, 13.409], [1.516, 6.285, 6.541], [5.267, 10.115, 10.799], [10.188, 2.177, 12.375], [4.183, 9.732, 8.458], [8.534, 2.026, 12.475], [0.881, 2.665, 6.326], [4.234, 6.1, 6.403], [9.312, 8.656, 10.374], [2.901, 4.476, 10.99], [3.275, 8.315, 10.482], [1.841, 5.297, 10.037], [3.01, 3.944, 6.933], [10.464, 6.344, 7.082], [6.355, 4.455, 5.718], [4.367, 0.51, 7.496], [2.423, 8.625, 14.051], [0.063, 1.842, 10.81], [6.374, 6.378, 9.542], [2.219, 2.569, 7.244], [7.271, 3.165, 6.132], [0.345, 2.707, 9.496], [5.697, 7.828, 9.547], [9.401, 7.14, 6.076], [5.075, 1.674, 8.398], [9.599, 3.48, 15.36], [8.898, 9.812, 23.836], [7.038, 6.978, 20.657], [0.263, 6.978, 20.532], [5.398, 8.349, 22.442], [9.002, 5.676, 20.202], [1.898, 0.572, 22.256], [1.898, 3.097, 22.444], [7.148, 0.606, 24.211], [3.683, 8.094, 18.837], [3.645, 1.26, 20.346], [5.512, 6.656, 18.394], [7.147, 7.23, 22.732], [3.646, 5.857, 24.203], [7.362, 4.527, 19.909], [6.993, 3.005, 18.552], [1.898, 9.814, 23.837], [3.649, 8.664, 24.263], [8.896, 0.566, 22.252], [5.57, 0.501, 20.118], [5.698, 1.399, 18.353], [-0.2, 10.046, 19.304], [0.1, 9.92, 15.944], [0.152, 1.692, 20.685], [8.476, 9.504, 15.767], [3.648, 0.606, 24.207], [1.898, 8.347, 22.445], [7.994, 9.3, 17.607], [5.398, 5.823, 22.25], [1.763, 5.396, 20.153], [3.648, 1.982, 22.736], [8.898, 3.092, 22.447], [5.398, 4.566, 23.832], [7.145, 3.416, 24.262], [3.646, 7.233, 22.734], [0.942, 9.939, 14.152], [7.147, 8.664, 24.259], [7.099, 8.223, 19.068], [3.784, 7.064, 20.517], [0.149, 3.413, 24.262], [2.125, 6.728, 18.321], [5.399, 9.815, 23.836], [8.899, 8.343, 22.444], [0.145, 5.854, 24.212], [8.935, 0.74, 20.113], [3.505, 4.53, 20.544], [8.901, 5.816, 22.251], [1.684, 0.581, 19.927], [1.892, 5.821, 22.253], [3.648, 3.416, 24.262], [0.028, 4.461, 20.004], [0.544, 4.547, 14.677], [0.147, 7.227, 22.737], [1.726, 1.452, 18.188], [5.299, 5.371, 20.172], [1.154, 5.82, 16.114], [0.148, 8.663, 24.263], [7.147, 5.857, 24.203], [7.429, 9.794, 20.233], [1.897, 4.565, 23.835], [7.147, 1.979, 22.737], [2.037, 4.286, 18.179], [7.096, 8.645, 14.649], [0.148, 1.978, 22.736], [5.398, 3.098, 22.441], [5.198, 3.983, 18.762], [7.086, 1.831, 20.594], [2.252, 9.315, 19.091], [5.4, 0.572, 22.255], [8.898, 4.564, 23.836], [0.146, 0.604, 24.207], [8.309, 0.946, 15.534], [10.28, 1.829, 16.774], [9.712, 5.514, 11.788], [9.213, 7.553, 15.778], [4.532, 9.615, 14.888], [8.791, 1.95, 18.518], [6.21, 3.199, 12.063], [0.075, 8.158, 18.054], [6.987, 2.574, 14.718], [3.186, 2.716, 13.099], [4.288, 7.995, 16.711], [8.402, 7.196, 12.326], [9.812, 5.849, 13.744], [3.114, 7.273, 12.416], [6.274, 6.322, 15.784], [3.694, 2.624, 17.759], [7.892, 6.778, 14.54], [0.091, 3.727, 12.63], [3.828, 5.445, 16.627], [4.535, 5.037, 12.906], [5.238, 9.255, 19.146], [1.938, 3.03, 15.441]]}, "notes_on_the_results": {"known_limit": "Where our DFT code holds a lanthanide's 4f shell in the core, it uses pslibrary's PAW files with an added f projector. That projector was set by agreement with VASP, so a repeat in VASP isn't wholly independent. "}, "run_times": ["melt and quench of 2 cells with the learned potential PET-MAD, 64 runs (165 atoms): 2,134 to 5,197 s each on 4 vCPUs (AMD EPYC, Intel Xeon).", "r²SCAN relaxation in our DFT code, 128 runs (165 atoms): 143 to 984 s each on 16 vCPUs (AMD EPYC, Intel Xeon).", "HSE06 single point in our DFT code, 4 runs (165 atoms): 661 to 1,002 s each on 16 vCPUs (AMD EPYC, Intel Xeon)."]}